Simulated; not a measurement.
{"formula": "W2B3", "space_group": "Imm2", "property": "relaxed structure and formation energy", "method": {"name": "r²SCAN", "program": "our DFT code", "known_error": "On alloys and other crystals with few anions or none in our tests, it missed measured formation enthalpies by 0.05 eV per atom and volumes by 1.5% on average. Its competing phases and elements may have used one too. Put on one zero, their energies agreed within 0.13 meV per atom in nine of ten, but about one magnetic run in fifty ended in another state."}, "notes": ["A learned potential took the relaxation's first steps, and DFT finished it. No distortion of lower symmetry was looked for, except any that an order of spins or orbitals brings, so the crystal may be unstable against one.", "The values with spin–orbit coupling rest on a further run, with no atom moved. All the others leave it out. In our tests on six compounds, our DFT code and VASP differed by 0.01 eV per atom on average in the coupling's effect on the formation energy.", "The hull is built from a list of measured and predicted phases of these elements, in the same method. Most of those were relaxed by a learned potential and then loosely by DFT, which in a few left the potential's cell as it was.", "In our tests the cohesive energies of 22 transition metals missed by 0.4 eV per atom on average, and a compound carries its elements' errors in proportion.", "The states at the Fermi level are averaged over about 0.1 eV.", "A label such as W1 counts that element's sites, in the structure's order.", "The formation energy is relative to bcc W and α-rhombohedral B."], "values": {"formation_energy_eV_per_atom": -0.299, "energy_above_hull_meV_per_atom": 73, "cohesive_energy_eV_per_atom": 7.2, "band_gap_eV": 0.0, "states_at_fermi_level_per_eV_per_atom": 0.25, "unenhanced_sommerfeld_coefficient_mJ_per_K2_per_mol_of_atoms": 0.59, "density_g_per_cm3": 13.7, "volume_Å3_per_atom": 9.7, "magnetic_order": "none", "formation_energy_with_spin_orbit_eV_per_atom": -0.275, "band_gap_with_spin_orbit_eV": 0.0, "states_at_fermi_level_with_spin_orbit_per_eV_per_atom": 0.25, "dimensions_of_bonding": 3, "is_polar": true, "nearest_neighbours_Å": {"B–B": 1.77, "W–B": 2.25}, "neighbours": {"W1": "10 B (4 at 2.33, 4 at 2.34 and 2 at 2.41 Å) and 8 W at 2.97 to 3.08 Å", "W2": "8 B (2 at 2.25, 4 at 2.31 and 2 at 2.33 Å) and 8 W at 2.97 to 3.08 Å", "B1": "3 B (1 at 1.77 and 2 at 1.79 Å) and 6 W (2 at 2.33 and 4 at 2.34 Å)", "B2": "1 B at 1.77 Å and 6 W (2 at 2.25 and 4 at 2.33 Å)", "B3": "2 B at 1.79 Å (116° apart) and 6 W (4 at 2.31 and 2 at 2.41 Å)"}, "lowest_mixture_of_other_formulas": [{"formula": "WB2", "space_group": "P6_3/mmc", "share_of_atoms": 0.6, "formation_energy_eV_per_atom": -0.367, "structure_is_from": "our own calculations"}, {"formula": "WB", "space_group": "I4_1/amd", "share_of_atoms": 0.4, "formation_energy_eV_per_atom": -0.379, "structure_is_from": "the Materials Project"}], "energy_above_that_mixture_meV_per_atom": 73}, "structure": {"cell": {"a": 3.034, "b": 3.081, "c": 10.373}, "sites": [["W", "2a", 0, 0, 0], ["W", "2b", 0, 0.5, 0.2444], ["B", "2a", 0, 0, 0.4128], ["B", "2a", 0, 0, 0.5838], ["B", "2b", 0, 0.5, 0.8215]], "relaxed_in": "r²SCAN", "before_relaxation": {"source": "a calculated one from the Alexandria database", "space_group": "Imm2", "cell": {"a": 3.047, "b": 3.106, "c": 10.423}, "sites": [["W", "2a", 0, 0, 0], ["W", "2b", 0, 0.5, 0.2441], ["B", "2a", 0, 0, 0.4123], ["B", "2a", 0, 0, 0.5837], ["B", "2b", 0, 0.5, 0.8211]]}}, "notes_on_the_results": {"notes": ["Learned potentials relaxed some other structures of this formula and put them higher, and DFT didn't calculate them. The nearest is in space group Cmcm, and is estimated to lie about 105 meV per atom higher.", "The relaxed crystal is itself among the listed phases, one from Alexandria.", "No lower state came from starting with parallel spins."]}, "run_times": {"relaxation_and_ground_state": ["The learned potential PET-MAD, first guess at the structure, which DFT may not use (5 atoms): 12 s on 4 vCPUs (AMD EPYC).", "Our DFT code, r²SCAN single point, 5 runs (5 atoms): from 6 s (720 k-points, light settings) to 13 s (1,944 k-points) on 4 vCPUs, summing to 50 s.", "Our DFT code, r²SCAN relaxation (5 atoms, 768 k-points, 6 steps): 19 s on 4 vCPUs (Intel Xeon).", "Our DFT code, r²SCAN relaxation (5 atoms, 1,944 k-points, 4 steps): 8 s on 16 vCPUs (AMD EPYC).", "Our DFT code, r²SCAN single point with band energies (5 atoms, 972 k-points, bands at 692 k-points): 28 s on 4 vCPUs (Intel Xeon).", "Our DFT code, r²SCAN single point with density of states (5 atoms, 512 k-points, 4,096-point k-mesh for the density of states): 25 s on 4 vCPUs (Intel Xeon).", "Our DFT code, r²SCAN+SOC single point with density of states (5 atoms, 512 k-points, 4,096-point k-mesh for the density of states): 19 s on 16 vCPUs (AMD EPYC).", "Together these used 16 vCPU-minutes."]}}